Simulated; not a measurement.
{"formula": "MgO", "space_group": "Fm-3m", "property": "point defect", "of": {"defect": "interstitial Mg"}, "method": {"name": "HSE06 supercell at one k-point, with the atoms relaxed from where r²SCAN left them after a search in PBEsol, and corrected for its size, with r²SCAN's changes of energy in a larger supercell of 160 atoms", "program": "VASP 6.6.1, with our DFT code for the band gap and the permittivities, and pydefect 0.10.1 for the correction", "known_error": "This sort of defect wasn't checked systematically, but donors' levels deeper than 0.1 eV were 0.3 eV from measured ones on average, and anion vacancies' 0.5 eV; those tests had no larger supercell and no relaxation in the hybrid."}, "notes": ["Charges from +2 to 0 were calculated, in a supercell of 78 atoms whose images lie 9.9 Å apart. There, at one mean-value k-point, away from Γ, VASP relaxed three defect structures with PBEsol, and then, with r²SCAN, the best at each charge that the defect held. A relaxation stops, often at its first step in the second functional, once it is predicted to gain under 4 meV more in the first or 8 meV in the second, and that gain is counted. One that runs out of steps may have up to 50 meV left. The size correction (after Kumagai and Oba) uses a static permittivity of 9.8.", "Only the nearest neighbours are listed, so longer bonds may be left out.", "The remaining notes are on the crystal's structure and ground state.", "The gap in r²SCAN is typically 20 to 30% too narrow, by our tests."], "caution": "Some of these results are doubtful; see the notes after them.", "structure": {"cell": {"a": 4.204}, "sites": [["Mg", "4a", 0, 0, 0], ["O", "4b", 0.5, 0.5, 0.5]], "relaxed_in": "r²SCAN", "starting_structure": "a measured one from the Crystallography Open Database"}, "values": {"host_band_gap_eV": 6.54, "stable_charges": [2, 1, 0], "further_charges_may_be_stable": true, "transition_levels": [{"charges": "+2/+1", "above_valence_band_eV": null, "below_conduction_band_eV": null}, {"charges": "+1/0", "above_valence_band_eV": null, "below_conduction_band_eV": null}]}, "ground_state": {"method": "r²SCAN", "program": "our DFT code", "energy_above_hull_meV_per_atom": 0, "magnetic_order": "none"}, "notes_on_the_results": {"notes": ["VASP then relaxed the perfect cell and three of the defect's structures in HSE06, on the same lattice. The perfect cell's atoms hardly moved. The valence-band top is the perfect cell's highest level, moved by r²SCAN's step from its k-point to the true top, and the gap of 6.5 eV is HSE06's by our DFT code.", "A carrier is widely spread in the hybrid. In so small a cell its exchange with itself and the size correction then make its level too deep, so that isn't settled.", "With r²SCAN, VASP also relaxed the states that are stable or nearly so in a larger supercell, of 160 atoms whose images lie 12.6 Å apart, and corrected them likewise. That changed their energies by −0.15 eV at +2 and −0.19 eV at 0. HSE06 wasn't run in that cell, and its energies at those charges are given the same changes.", "As the Fermi level rises through the gap, the defect's charge goes from +2 to +1, then 0. (+2/+1) isn't settled, and came out 6.22 eV above the valence-band top and 0.33 eV below the conduction-band bottom. (+1/0) isn't settled, and came out 6.23 eV above the valence-band top and 0.31 eV below the conduction-band bottom. No negative state was found to be stable in the gap.", "Counting from the valence-band top, the study from r²SCAN's energies, in the same gap, has (+2/+1) not settled; (+1/0) not settled. Not all of that study's levels are settled.", "At a charge of +2, it has 4 O at 1.84 Å. At a charge of +1, with one unpaired electron, it has 4 O at 1.86 Å. At a charge of 0, it has 4 O at 1.87 Å.", "The defect's own relaxation in HSE06 gained 0.00 eV at +2, 0.00 eV at +1 and 0.00 eV at 0. At a charge of +1 and 0 a carrier has a wide orbital, which in so small a cell gains up to 0.18 eV too much by exchange with itself, so it may be bound that much less. At a charge of +1 the hybrid started from a structure that may spread the electron too far in so polar a crystal, so its level may be deeper.", "The following capture's numbers are only for information, and aren't settled, since its level isn't. At a charge of +1 the defect can capture a hole from the valence-band top, which frees 6.22 eV. The atoms then move, by 0.4 amu^½ Å in mass-weighted distance, and give 0.51 eV to phonons, so the emission peaks at 5.70 eV. Of that relaxation, 0.44 eV is the correction for the cell's size, mostly for the ions' polarisation beyond it. The motion and its forces are only those within the cell. They relax too little within the cell for the phonons' energy to be told from noise, but by a classical estimate the band is 0.38 eV wide at half its height at 300 K. As it came, that energy is 81 meV, for a Huang–Rhys factor of 6.3, which is only for information. The two states' parabolas cross 15.8 eV up, which is the classical barrier to capture without light. Any error in HSE06's gap passes into these energies.", "No run was made at a negative charge, since the search stops where PBEsol shows no level of the defect's own for more electrons, so such a state isn't ruled out.", "HSE06 often makes so wide a gap too narrow, by a few tenths of an eV or, in the widest, by over 2 eV, so levels may lie further from one edge or both than is given, and one just inside the true gap may be missed.", "The remaining notes are on the crystal's structure and ground state.", "Learned potentials relaxed some other structures of this formula and put them higher, and DFT didn't calculate them, so one may still be lower."]}, "run_times": {"this_property": ["Our DFT code, r²SCAN single point (2 atoms, 8×8×8 k-mesh): 4 s on 4 vCPUs (Intel Xeon).", "Our DFT code, HSE06 single point (2 atoms, 7×7×7 k-mesh): 2 s on 16 vCPUs (Intel Xeon).", "Our DFT code, r²SCAN single point with band energies (2 atoms, 10×10×10 k-mesh, bands at 4 k-points): 6 s on 4 vCPUs (Intel Xeon).", "Our DFT code, r²SCAN DFPT Γ-point phonons, permittivity and Born charges with their ground state (2 atoms, 8×8×8 k-mesh, 8×8×8 k-mesh for the density and further k-points of its own for the field's response): 7 s on 4 vCPUs (Intel Xeon).", "pydefect, finite-size charge corrections, 12 runs: 2 to 3 s each on 4 vCPUs, summing to 28 s.", "Its runs, timed or not, include those on the perfect crystal, and the semilocal search for the defect's structures."]}}